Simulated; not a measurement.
{"material": "amorphous In₅₈Sn₃₀Ga₁₂ oxide", "family": "amorphous oxide semiconductors", "design": {"base": "In", "second": "Ga", "second_percent": 12, "third": "Sn", "third_percent": 30, "fourth": null, "fourth_percent": 0}, "nominal_atomic_percent": {"Ga": 4.53, "In": 21.89, "O": 62.26, "Sn": 11.32}, "method": "One cell of this glass, which learned potentials quenched from the melt and DFT then relaxed. One cell's values scatter about the glass's. Springs kept the hot anions from pairing. So fast a quench leaves more disorder than a real glass has, and the composition may really crystallise or unmix. VASP then calculated the cells in r²SCAN+rVV10 at one k-point, without spin. A cell counts as relaxed if no force is over 0.15 eV/Å. A learned potential proposes how the ions follow a strain or a field, and directions in which it slides are pinned. That can leave one cell's modulus a fifth too high. The moduli are Voigt's averages, an upper bound. Neighbours are counted within 1.32 times the cation's usual distance to its three nearest anions, and their means are over the cations. The mean bond length averages each kind of bond's median. The formation energy is from the elements' crystals and molecules, whose runs had their own cutoff and k-meshes, with no correction. The electrons' responses are plain r²SCAN's. ε∞ is from our DFT code, by perturbation theory on a 3×3×3 mesh, with the cells as VASP had relaxed them. The ions' part of κ is VASP's, with Born charges from a finite field at one k-point. The spectrum is VASP's, of independent electrons on a 3×3×3 mesh, with the empty bands raised by HSE06's shift. Tauc's line is fitted where α is 30,000 to 200,000 per cm, and no gap is given where it ends well below the cells' lowest transitions. The index is at 633 nm, from our DFT code's ε∞, with that spectrum's dispersion.", "check_against_measurements": {"summary": "Against measurements on dense films and bulk glasses of oxides and oxynitrides, this method's mean error, and its root-mean-square error in a change, were: density 1% low and 5% (45 cases); Young's modulus 18% low and 21% (29 cases); index 1% high and 3% (34 cases); dielectric constant κ 3% low and 37% (76 cases); Tauc gap 13% low and 23% (31 cases, and 1 with no value). Over amorphous materials of all sorts, they were 1% high and 2% for 50 bond lengths, and 1% high and 13% for 53 coordination numbers. No formation energy or thermal conductivity was compared. Those cases had ε∞ from VASP's finite field at one k-point, so the index and κ with our DFT code's ε∞ haven't been compared with measurements.", "properties": {"density": {"bar": "met", "least_change_taken_as_resolved": "12%"}, "Young's modulus": {"bar": "missed, with an error in a change of 21% (23% among films), against a bar of 11% and 64% for predicting no change", "least_change_taken_as_resolved": "26%"}, "refractive index": {"bar": "missed, with an error in a change of 4.1% among films, against a bar of 3.5% and 19% for predicting no change", "least_change_taken_as_resolved": "7%"}, "dielectric constant κ": {"bar": "missed, with an error in a change of 37% (45% among films), against a bar of 15% and 90% for predicting no change", "least_change_taken_as_resolved": "57%"}, "mean bond length": {"bar": "missed, with an error in a change of 2.7% among films, against a bar of 2% and 22% for predicting no change", "least_change_taken_as_resolved": "4%"}, "mean coordination number": {"bar": "missed, with an error in a change of 13% (15% among films), against a bar of 10% and 69% for predicting no change", "least_change_taken_as_resolved": "17%"}}}, "atoms_in_the_cell": {"Ga": 4, "In": 22, "O": 61, "Sn": 11}, "density_g_per_cm3": 6.762, "youngs_modulus_gpa": 118.859, "mean_coordination": 5.676, "mean_bond_length_angstrom": 2.107, "formation_energy_ev_per_atom": -1.806, "static_dielectric_constant": 15.362, "refractive_index": 2.17, "bulk_modulus_gpa": 125.736, "shear_modulus_gpa": 44.269, "electronic_dielectric_constant": 4.427, "hse06_gap_between_levels_at_gamma_ev": 2.163, "failures": [], "structure_from_the_learned_potential": {"cubic_cell_side_angstrom": 10.769, "positions_angstrom": {"Ga": [[5.807, 4.117, 10.343], [6.33, 4.811, 7.226], [3.326, 1.594, 0.114], [0.014, 2.075, 0.369]], "In": [[3.583, 3.307, 5.91], [8.54, 7.279, 3.802], [9.166, 2.978, 5.609], [0.629, 9.627, 0.61], [5.32, 8.722, 4.468], [8.311, 10.202, 6.05], [9.023, 0.47, 2.997], [5.276, 6.937, 1.516], [3.991, 3.851, 2.187], [1.459, 8.621, 4.306], [4.169, 10.461, 6.597], [3.025, 4.121, 9.014], [8.962, 4.322, 2.026], [3.444, 9.684, 9.73], [3.392, 0.147, 2.609], [6.778, 1.889, 1.146], [0.566, 9.274, 7.623], [8.619, 7.065, 0.249], [6.042, 1.345, 4.614], [5.99, 1.618, 8.467], [0.764, 1.793, 8.3], [3.302, 6.646, 6.524]], "O": [[0.083, 3.506, 1.532], [7.32, 10.737, 10.769], [1.567, 8.692, 9.505], [10.318, 0.532, 1.252], [6.902, 2.66, 9.978], [3.382, 8.311, 5.307], [5.06, 1.678, 6.553], [0.121, 9.645, 5.619], [8.639, 4.976, 0.063], [7.9, 5.125, 8.273], [8.371, 2.383, 2.301], [5.039, 3.189, 4.055], [5.992, 3.848, 1.456], [9.805, 6.468, 2.037], [4.626, 5.743, 2.995], [10.58, 10.692, 9.052], [6.871, 0.222, 2.735], [7.646, 0.372, 7.991], [8.72, 9.354, 4.061], [1.727, 10.536, 3.706], [4.391, 0.074, 4.424], [0.995, 4.726, 9.192], [6.274, 6.769, 7.313], [1.623, 1.984, 10.205], [9.887, 2.575, 9.571], [7.439, 8.011, 9.336], [9.117, 8.932, 7.573], [10.401, 1.483, 6.6], [2.54, 2.735, 7.633], [7.206, 4.025, 5.751], [10.396, 4.217, 4.341], [9.223, 6.661, 5.86], [10.546, 1.603, 3.924], [4.295, 8.812, 8.018], [4.185, 0.811, 9.28], [10.148, 4.224, 7.084], [2.114, 0.005, 6.995], [2.146, 2.326, 4.798], [2.16, 5.012, 5.983], [2.552, 10.521, 0.646], [1.149, 7.191, 7.213], [1.29, 8.346, 2.179], [7.743, 5.365, 3.245], [4.887, 0.777, 1.16], [2.11, 4.754, 2.84], [9.945, 6.623, 9.09], [0.677, 6.753, 4.209], [4.797, 5.108, 5.974], [8.065, 1.274, 5.027], [6.213, 9.87, 5.934], [3.936, 3.449, 10.739], [4.973, 8.556, 10.685], [1.965, 6.344, 0.394], [3.432, 6.276, 8.642], [4.717, 8.878, 2.467], [5.656, 5.982, 10.446], [5.243, 3.928, 8.441], [2.687, 2.154, 2.086], [9.556, 8.881, 0.008], [7.165, 7.926, 1.609], [6.526, 7.09, 4.584]], "Sn": [[1.057, 3.064, 3.249], [9.664, 4.493, 9.104], [5.443, 7.422, 9.019], [1.0, 0.72, 5.325], [6.171, 9.741, 1.28], [8.368, 7.032, 7.67], [0.25, 5.586, 5.827], [6.081, 5.064, 4.301], [8.635, 10.053, 9.374], [1.058, 6.352, 2.159], [1.352, 6.684, 9.28]]}}, "structure_relaxed_by_dft": {"cubic_cell_side_angstrom": 10.77, "positions_angstrom": {"Ga": [[5.818, 4.123, 10.341], [6.33, 4.807, 7.223], [3.326, 1.589, 0.117], [0.011, 2.07, 0.367]], "In": [[3.585, 3.303, 5.921], [8.524, 7.281, 3.807], [9.169, 2.983, 5.606], [0.634, 9.618, 0.614], [5.328, 8.735, 4.467], [8.313, 10.203, 6.052], [9.022, 0.466, 2.998], [5.252, 6.947, 1.508], [3.997, 3.844, 2.186], [1.454, 8.618, 4.322], [4.167, 10.468, 6.598], [3.024, 4.12, 9.023], [8.96, 4.319, 2.031], [3.435, 9.689, 9.72], [3.396, 0.135, 2.612], [6.782, 1.886, 1.14], [0.563, 9.271, 7.621], [8.616, 7.068, 0.255], [6.043, 1.364, 4.609], [5.997, 1.619, 8.462], [0.766, 1.787, 8.292], [3.309, 6.65, 6.52]], "O": [[0.086, 3.513, 1.524], [7.324, 10.733, 0.0], [1.563, 8.693, 9.5], [10.313, 0.519, 1.247], [6.916, 2.658, 9.973], [3.388, 8.319, 5.311], [5.068, 1.685, 6.553], [0.105, 9.654, 5.621], [8.635, 4.975, 0.065], [7.901, 5.118, 8.278], [8.376, 2.377, 2.299], [5.034, 3.195, 4.052], [6.005, 3.847, 1.458], [9.804, 6.465, 2.038], [4.625, 5.743, 2.987], [10.581, 10.697, 9.047], [6.865, 0.216, 2.744], [7.655, 0.379, 7.99], [8.714, 9.35, 4.06], [1.743, 10.529, 3.723], [4.396, 0.087, 4.43], [0.999, 4.726, 9.216], [6.281, 6.771, 7.316], [1.626, 1.979, 10.202], [9.886, 2.572, 9.56], [7.433, 8.014, 9.342], [9.115, 8.931, 7.58], [10.395, 1.489, 6.592], [2.532, 2.738, 7.636], [7.211, 4.013, 5.748], [10.402, 4.213, 4.34], [9.224, 6.664, 5.863], [10.554, 1.597, 3.907], [4.297, 8.814, 8.012], [4.202, 0.807, 9.283], [10.15, 4.227, 7.09], [2.109, 0.009, 6.998], [2.139, 2.336, 4.807], [2.166, 5.011, 5.98], [2.556, 10.513, 0.649], [1.15, 7.188, 7.208], [1.277, 8.352, 2.191], [7.745, 5.36, 3.257], [4.891, 0.782, 1.161], [2.114, 4.757, 2.818], [9.949, 6.62, 9.086], [0.693, 6.743, 4.214], [4.8, 5.114, 5.973], [8.065, 1.277, 5.027], [6.219, 9.859, 5.954], [3.94, 3.451, 10.749], [4.966, 8.569, 10.683], [1.967, 6.375, 0.396], [3.432, 6.281, 8.644], [4.706, 8.884, 2.467], [5.655, 5.991, 10.444], [5.235, 3.926, 8.443], [2.687, 2.147, 2.093], [9.561, 8.878, 0.004], [7.156, 7.925, 1.62], [6.515, 7.09, 4.589]], "Sn": [[1.065, 3.064, 3.241], [9.665, 4.493, 9.109], [5.439, 7.428, 9.018], [0.997, 0.723, 5.321], [6.169, 9.743, 1.283], [8.369, 7.032, 7.675], [0.254, 5.585, 5.83], [6.077, 5.066, 4.3], [8.64, 10.057, 9.374], [1.055, 6.357, 2.161], [1.358, 6.687, 9.276]]}}, "run_times": ["r²SCAN response to a field in our DFT code, 4 runs (98 to 101 atoms): 27 to 37 s each on one H100."]}